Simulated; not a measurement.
{"formula": "CaLa4Cu6S10", "space_group": "P-1", "property": "Seebeck coefficient against doping and temperature", "of": {"carriers": "holes"}, "method": {"name": "Boltzmann equation at a constant relaxation time, on r²SCAN's bands with spin–orbit coupling", "program": "The DFT code and BoltzTraP2 26.3.1", "known_error": "In our only tests with gaps over 1 eV in r²SCAN, on three oxides and TiCoSb, whose gaps reach 2.2 eV, it fell short of all 14 measured coefficients, typically by a third. Our checks add no k-points between the lines that a note describes, so a value can occasionally be off by several times what they show, above all where many bands cross near an edge, as in a supercell."}, "notes": ["Each mass is that of one parabolic band with as many holes and the same conductivity or Seebeck coefficient.", "The values without an axis are for grains of all orientations side by side. In so low a symmetry the axes are the conductivity's principal ones, which are found anew at each doping and temperature.", "While one sign of carrier conducts, the coefficient depends on how the relaxation time changes with energy, and not on its length. The second set of values has scattering in proportion to the density of states, which in doped crystals missed measurements by more, nearly always falling short, and sometimes had the wrong sign.", "The highest power factor is sought among the dopings of 10¹⁷ to 10²¹ per cm³ that give the coefficient the carriers' own sign, and leave the Fermi level within 0.5 eV of the gap.", "Doping only moves the Fermi level in the static crystal's bands, which is crude at 10²¹ per cm³. Phonon drag and polarons are left out, and whether the crystal can be so doped or so heated isn't calculated.", "The remaining notes are on the crystal's structure and ground state.", "r²SCAN puts Cu's and Ag's filled d levels too high, so such a compound's gap is typically 0.6 to 1.1 eV too narrow, and can close."], "values": {"net_doping_per_cm3": [1e+18, 1e+19, 1e+20, 1e+21], "seebeck_coefficient_microvolt_per_K": {"300 K": [513, 319, 154, 55], "600 K": [637, 440, 252, 98], "900 K": [703, 505, 311, 134]}, "seebeck_coefficient_with_scattering_by_density_of_states_microvolt_per_K": {"300 K": [438, 244, 76, -3], "600 K": [544, 347, 160, 19], "900 K": [614, 416, 222, 52]}, "seebeck_coefficient_by_axis_microvolt_per_K": {"best conducting": {"300 K": [496, 302, 135, 52], "600 K": [617, 420, 234, 90], "900 K": [687, 489, 296, 124]}, "second": {"300 K": [519, 324, 155, 65], "600 K": [674, 478, 286, 111], "900 K": [728, 530, 333, 145]}, "third": {"300 K": [559, 365, 198, 46], "600 K": [638, 439, 248, 94], "900 K": [703, 505, 310, 138]}}, "conductivity_over_relaxation_time_1e18_per_ohm_m_s": {"300 K": [0.027, 0.27, 2.4, 16], "600 K": [0.02, 0.2, 1.8, 13], "900 K": [0.014, 0.14, 1.3, 10]}, "conductivity_over_relaxation_time_by_axis_1e18_per_ohm_m_s": {"best conducting": {"300 K": [0.046, 0.45, 3.7, 19], "600 K": [0.029, 0.28, 2.6, 16], "900 K": [0.019, 0.18, 1.8, 12]}, "second": {"300 K": [0.021, 0.2, 1.9, 16], "600 K": [0.015, 0.15, 1.5, 13], "900 K": [0.013, 0.12, 1.2, 10]}, "third": {"300 K": [0.015, 0.15, 1.6, 11], "600 K": [0.015, 0.15, 1.4, 9.4], "900 K": [0.011, 0.1, 1.0, 7.5]}}, "undoped_seebeck_coefficient_microvolt_per_K": {"900 K": 308}, "undoped_seebeck_coefficient_with_scattering_by_density_of_states_microvolt_per_K": {"900 K": 700}, "undoped_seebeck_coefficient_by_axis_microvolt_per_K": {"best conducting": {"900 K": 581}, "second": {"900 K": -63}, "third": {"900 K": 397}}, "undoped_conductivity_over_relaxation_time_1e18_per_ohm_m_s": {"900 K": 0.00013}, "undoped_conductivity_over_relaxation_time_by_axis_1e18_per_ohm_m_s": {"best conducting": {"900 K": 0.00015}, "second": {"900 K": 0.00013}, "third": {"900 K": 0.00011}}, "undoped_carriers_of_each_sign_per_cm3": {"900 K": 6100000000000000.0}, "fermi_level_below_the_valence_band_top_eV": {"300 K": [-0.09, -0.03, 0.05, 0.2], "600 K": [-0.25, -0.13, 0.0, 0.17], "900 K": [-0.45, -0.27, -0.09, 0.12]}, "conductivity_mass_in_electron_masses": {"300 K": [1.0, 1.1, 1.2, 1.8], "600 K": [1.4, 1.4, 1.5, 2.2], "900 K": [2.0, 2.0, 2.1, 2.8]}, "seebeck_mass_in_electron_masses": {"300 K": [1.2, 1.2, 1.4, 1.9], "600 K": [1.5, 1.5, 1.6, 1.8], "900 K": [1.7, 1.7, 1.7, 1.7]}, "highest_power_factor_over_relaxation_time_1e10_W_per_m_K2_s": {"300 K": 6.5, "600 K": 15, "900 K": 20}, "doping_at_that_power_factor_per_cm3": {"300 K": 3e+20, "600 K": 4e+20, "900 K": 5e+20}, "seebeck_coefficient_at_that_power_factor_microvolt_per_K": {"300 K": 103, "600 K": 154, "900 K": 178}, "gap_of_these_bands_eV": 1.78}, "structure": {"cell": {"a": 6.647, "b": 7.354, "c": 8.931, "alpha": 95.66, "beta": 105.8, "gamma": 90.33}, "sites": [["Ca", "1a", 0, 0, 0], ["La", "2i", 0.2265, 0.4273, 0.3314], ["La", "2i", 0.4354, 0.0902, 0.7446], ["Cu", "2i", 0.0607, 0.8335, 0.4505], ["Cu", "2i", 0.161, 0.3958, 0.9274], ["Cu", "2i", 0.2725, 0.6993, 0.8476], ["S", "2i", 0.0318, 0.9046, 0.7042], ["S", "2i", 0.1774, 0.407, 0.6723], ["S", "2i", 0.1942, 0.6781, 0.0864], ["S", "2i", 0.3786, 0.207, 0.0778], ["S", "2i", 0.4131, 0.7711, 0.4989]], "relaxed_in": "r²SCAN", "starting_structure": "a guess, made by putting other elements into another crystal's structure, and relaxing or resizing it with learned potentials"}, "ground_state": {"method": "r²SCAN", "program": "dft", "energy_above_hull_meV_per_atom": 4, "magnetic_order": "none"}, "notes_on_the_results": {"notes": ["The bands have a gap of 1.78 eV, against a gap of 1.79 eV without spin–orbit coupling. r²SCAN puts empty f bands too low and filled ones too high, so these results would be unreliable if the narrow f bands of La lay near a band edge, which this calculation doesn't tell.", "Within 0.3 eV of their top, the valence bands have maxima at Γ (one valley) and at Γ (one valley, 0.07 eV lower).", "The sums count the calculated bands' states within 1.2 eV of the band edges, with BoltzTraP2's limit on the Fermi function's argument (fd._FD_XMAX) set to 60. For the second set, our script finds the mean squared velocity at each energy in bins of 0.005 meV, on up to eight randomly shifted k-meshes.", "BoltzTraP2 interpolated the bands from 1,132 k-points that symmetry leaves distinct, and misses further points near the edges by about 1 meV. The crystal's lattice planes lie up to 8.5 Å apart, so each k-point near a band edge was put on a line of 12 across the zone, at right angles to those planes. As a check, the sums were repeated with lines of half as many, and with a Fourier series that is smoother from one line to the next, each time with other random shifts. That changes the given tables of Seebeck coefficients and conductivities by 4% or less, with a coefficient's size taken as at least 86 μV/K and at most 500.", "The undoped values hang on the gap, and the coefficient above all on the assumption that electrons and holes have the same relaxation time. At 900 K they hold only for a perfect crystal, since a real one's defects can outnumber so few carriers. At 300 and 600 K so few carriers cross the gap that they aren't given."]}, "run_times": {"this_property": ["r²SCAN+SOC single point with band energies, 4 runs (21 atoms, 30 k-points): from 69 s (bands at 96 k-points) to 4.8 min (bands at 129 k-points) on 16 vCPUs, summing to 10 min.", "r²SCAN+SOC single point with band energies, 5 runs (21 atoms, 30 k-points): from 2.7 min to 9.3 min (both of those: bands at 155 k-points) on 16 vCPUs (Intel Xeon), summing to 25 min.", "BoltzTraP2, band interpolation and Boltzmann transport, 3 runs (21 atoms, 32 bands): from 44 s (1,132 irreducible k-points) to 53 s (754 irreducible k-points) on 4 vCPUs, summing to 2.4 min.", "BoltzTraP2, band interpolation and search for valleys (21 atoms, 32 bands, 365 irreducible k-points): 3 s on 4 vCPUs (Intel Xeon).", "Together these used 9.4 vCPU-hours."]}}